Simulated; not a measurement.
{"formula": "URhGe2", "space_group": "Immm", "property": "magnetic ground state among collinear orders", "method": {"name": "r²SCAN", "program": "dft", "known_error": "On compounds of Ce, Yb and the actinides in our tests, it told rightly whether a magnet has a net moment or is an antiferromagnet in 29 of 41, and gave moments to 30 of 43 that have no magnetic order. Its competing phases and elements may have used any of our builds. Put on one zero, their energies agreed within 0.13 meV per atom in nine of ten, but about one magnetic run in fifty ended in another state."}, "notes": ["The moments are spins alone, and a site's is that within a sphere whose radius is about 0.4 of its atom's shortest bond.", "A label such as U1 counts that element's sites, in the structure's order.", "The values with spin–orbit coupling rest on a further run, with no atom moved and the spins started along c. All the others leave it out. A small change in an actinide's spin doesn't show that the coupling matters little.", "A partly filled 5f shell has several states in r²SCAN, and a calculation can end in one that is up to 0.1 eV per atom above the lowest, with another gap and another ranking of the magnetic orders. In our tests, r²SCAN's volumes for metals with moments on uranium ran from 4% too small to 7% too large.", "The moments on uranium are the spins alone, without the orbital moment, which opposes the spin and is usually as large or larger. The real moments on uranium, and their order, may be quite different, and in many such metals they vanish.", "The fillings of the 5f orbitals in these states weren't compared, so some of the difference between them may not be a coupling of the spins.", "DFT can miss strong correlation in the 5f bands of uranium, so the real states at the Fermi level may be quite different.", "r²SCAN can give a metal moments that are too large, or that the real one lacks, and can choose the wrong order."], "caution": "Some of these results are doubtful; see the notes after them.", "values": {"magnetic_order": "antiferromagnetic", "kind_of_order_is_decided_in_this_method": true, "net_moment_μB_per_formula_unit": 0.0, "site_moments_μB": {"U1": [2.48, -2.48], "U2": [2.21, -2.21]}, "with_spin_orbit": {"sizes_of_spin_moments_μB": {"U": {"from": 2.0, "to": 2.31}}}, "without_it_on_the_same_k_points": {"sizes_of_spin_moments_μB": {"U": {"from": 2.21, "to": 2.48}}}, "list_of_orders": [{"order": "the ground state's order (spins opposed in half of the U1–U2 pairs at 3.93 Å, all of the U1–U1 pairs at 4.34 Å and all at 4.57 Å)", "energy_meV_per_magnetic_atom": -35}, {"order": "spins opposed in half of the U1–U2 pairs at 3.93 Å, all of the U1–U1 pairs at 4.34 Å and none at 4.57 Å", "energy_meV_per_magnetic_atom": -26}, {"order": "spins opposed in half of the U1–U2 pairs at 3.93 Å, none of the U1–U1 pairs at 4.34 Å and all at 4.57 Å", "energy_meV_per_magnetic_atom": -19.9}, {"order": "spins opposed in all of the U1–U2 pairs at 3.93 Å, none of the U1–U1 pairs at 4.34 Å and all at 4.57 Å", "energy_meV_per_magnetic_atom": -11.6}, {"order": "parallel spins", "energy_meV_per_magnetic_atom": 0}]}, "measured": ["Measured: saturation moment per atom 0.192 μB (single crystal, 2 K, SQUID magnetometry)."], "structure": {"cell": {"a": 4.301, "b": 8.85, "c": 16.125}, "sites": [["U", "4g", 0, 0.2426, 0], ["U", "4i", 0, 0, 0.2074], ["Rh", "8l", 0, 0.2475, 0.3552], ["Ge", "4i", 0, 0, 0.4241], ["Ge", "4j", 0.5, 0, 0.0757], ["Ge", "8l", 0, 0.3435, 0.1988]], "relaxed_in": "r²SCAN", "starting_structure": "a calculated one from the Materials Project"}, "ground_state": {"method": "r²SCAN", "program": "dft", "energy_above_hull_meV_per_atom": 0}, "notes_on_the_results": {"notes": ["By their coarse meshes of k-points, the list's energies can be several meV off.", "Spins are opposed in half of the U1–U2 pairs at 3.97 Å and in all of the U1–U1 pairs at 4.30 Å.", "This is the lowest state found from 19 collinear starts. The list's distances and energies, per U, are from rougher runs with fewer k-points, on the structure relaxed from parallel spins. With the two compared states relaxed and with the full k-points, this state lies 47 meV per U below parallel spins. The list leaves out further states, from −18.8 up.", "In its magnetic order, a distortion strains the crystal by up to 0.8% and shifts atoms by up to 0.05 Å, which is averaged out in the structure that is given."]}}